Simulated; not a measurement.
{"property": "how strain changes a hop's barrier", "host": "3C-SiC", "formula": "SiC", "defect": "Sb on a site of Si paired with a vacancy of Si", "symbol": "Sb_Si–v_Si", "method": "Plane-wave PAW DFT, in a supercell of 256 sites with one k-point away from Γ, Gaussian smearing of 0.01 eV and no symmetry, at 0 K and without vibrations, dispersion or spin–orbit coupling. The starts are the lowest form and the highest saddle of the lowest path for long-range travel that a search with elastic bands had found in r²SCAN, without strain and with an older build. That path keeps the vacancy within 4.4 Å of the guest. r²SCAN relaxed the atoms to 0.005 eV/Å without strain, and to 0.01 at each strain of the series. The saddle, to twice those forces, came from a minimum-mode search that tested its curvature and order once but not its ends, and was mostly followed by relaxations across that mode and our own Newton steps along it. HSE06 and PBEsol each moved the atoms again, without strain. Each method has its own lattice and elastic constants, and its cutoff's middle is 450 eV in r²SCAN, 390 eV in HSE06 and 390 eV in PBEsol. Each relaxed cell was searched for lower electronic states, with an open shell's net spin held. A strained one starts from the unstrained structure and magnetic order, so another form may come lower under strain. Dipoles come from the stress less the perfect supercell's, averaged over the defect's own symmetry.", "known_error": "This kind missed its check against measurements. The main methods missed five measured migration volumes, all small, by 93% of their mean size on average. Only one was in a host with a gap, germanium, where r²SCAN has the right sign but over twice the size. No saddle's anisotropy was checked. A migration volume can depend on the supercell's size, mostly in oxides and Ge. In r²SCAN a larger supercell changed 13 of 77 migration volumes by over 10% and 0.5 Å³, with a median of 19% among those. Ten of them were among the 32 in oxides, and two among the five in Ge.", "definitions": "Strain and stress are positive in tension. The conventional cell's a lies along x and its b in the plane of x and y, and tensors are listed as xx, yy, zz, yz, xz and xy. The elastic dipole is minus the formation energy's slope in the strain, with the atoms' chemical potentials fixed. The relaxation volume is that energy's slope in the pressure, where 1 Å³ is 6.24 meV/GPa. It's the crystal's change of volume at a fixed number of sites. An atom's listed neighbours are only its nearest, and may leave out bonds that are over about a tenth longer. So these volumes and the series leave out the new site that a vacancy's atom may take elsewhere, which its formation volume and enthalpy would include. The barrier is the saddle's energy over the lowest form's, which needn't lie beside it, and leaves out the defect's formation. The migration dipole is the saddle's less the mean over the lowest form's orientations, and a positive migration volume means that pressure raises the barrier. Under biaxial strain the crystal is a film on the named plane with a free face, and under uniaxial stress a bar along the named direction with free sides, both by linear elasticity. Planes or directions that are alike in r²SCAN are listed apart where another method tells them apart. They may be alike only by chance. Otherwise that method's state has less symmetry, or a slight distortion was averaged away in r²SCAN, and then which of them is singled out is arbitrary. Slopes are for the printed orientation under each equivalent plane or direction. The series takes at each sign the one that lowers the energy most, as if the defect could turn, and does so for the form and the saddle separately, so it gives the easiest copy of this hop, which needn't be enough for long-range travel. The barrier's slopes hold only while a strain splits the lowest form's orientations by less than kT.", "notes": ["This charge needn't be the stable one at a given Fermi level.", "The series changes the barrier by more than the margin at which the search met another form. No such rival was strained, so at the larger strains this needn't be the barrier to travel.", "At a biaxial strain of -2% in r²SCAN, the saddle may have changed its form, as an atom moved 0.35 Å."], "host_crystal": {"space_group": "F-43m", "a_b_c_Å": {"r²SCAN": [4.357, 4.357, 4.357], "HSE06": [4.349, 4.349, 4.349], "PBEsol": [4.356, 4.356, 4.356]}, "volume_per_atom_Å3": {"r²SCAN": 10.34, "HSE06": 10.28, "PBEsol": 10.33}, "bulk_modulus_GPa": {"r²SCAN": 226, "HSE06": 232, "PBEsol": 221}, "elastic_constants_in_r²SCAN_GPa": {"C11": 413, "C12": 133, "C44": 260}, "band_gap_eV": {"r²SCAN": 1.72, "HSE06": 2.22, "PBEsol": 1.24}, "gap_under_pressure_meV_per_GPa": {"r²SCAN": -2.8, "HSE06": -2.6, "PBEsol": -4.0}}, "lowest_form": {"charge": 0, "net_spin_μB": 1, "structure_in_r²SCAN": {"point_group_within_0.04_Å": "m", "in_words": "One Sb has 3 C at 2.15 to 2.25 Å and 2 Si at 2.64 Å, and lies 0.60 Å from a site of Si, which in the perfect crystal has 4 neighbours at a mean 1.89 Å. One C has 3 C at 1.58 to 1.59 Å, and lies 0.45 Å from a site of Si, which in the perfect crystal has 4 neighbours at a mean 1.89 Å. A site of C, which in the perfect crystal has 4 neighbours at a mean 1.89 Å, is empty, with 1 Sb at 1.31 Å, 2 Si at 2.01 Å and 1 C at 2.33 Å from its middle. The largest moments, in μB, are 0.45 on C.", "nearest_atoms_Å": ["Sb 0.01 -0.98 -0.98", "C -0.68 1.16 1.16", "C 0.49 1.91 1.91", "C -1.42 1.92 -0.02", "C -1.42 -0.02 1.92", "Si 1.75 0.94 -1.45", "Si 1.75 -1.45 0.94", "C 0.80 -2.39 -2.39", "C -1.53 -0.09 -2.37", "C -1.53 -2.37 -0.09"]}, "Bader_charges_and_volumes_in_r²SCAN": "Sb +1.08 e and 17.2 Å³; C -0.11 e and 8.9 Å³; the perfect host's C -2.89 e and 16.4 Å³; the perfect host's Si +2.89 e and 4.2 Å³", "elastic_dipole_eV": {"r²SCAN": [-3.7, 0.0, 0.0, -5.8, -13.4, -13.4], "HSE06": [-4.6, -0.9, -0.9, -5.6, -13.4, -13.4], "PBEsol": [-4.5, -1.4, -1.4, -4.8, -12.3, -12.3]}, "relaxation_volume_Å3": {"r²SCAN": -0.9, "HSE06": -1.5, "PBEsol": -1.8}}, "saddle": {"charge": 0, "net_spin_μB": 1, "structure_in_r²SCAN": {"point_group_within_0.04_Å": "1", "in_words": "One Sb has 4 C at 2.05 to 2.08 Å, and lies on a site of Si, which in the perfect crystal has 4 neighbours at a mean 1.89 Å. One Si lies between the sites, with 1 C at 1.80 Å, 2 C at 2.02 to 2.05 Å and 1 Si at 2.42 Å. A site of Si, which in the perfect crystal has 4 neighbours at a mean 1.89 Å, is empty, with 4 C at 1.93 to 2.10 Å from its middle. A site of Si, which in the perfect crystal has 4 neighbours at a mean 1.89 Å, is empty, with 4 C at 1.85 to 2.10 Å from its middle. The largest moments, in μB, are 0.56 on C, 0.52 on C and -0.49 on C.", "nearest_atoms_Å": ["Sb -0.11 -2.37 -0.84", "Si 0.37 0.75 0.41", "C -1.43 0.76 0.27", "C 1.12 -1.15 0.25", "C 1.01 2.89 0.33", "C 1.02 0.92 2.31", "C 1.01 0.72 -1.91", "C -1.34 -1.26 -2.06", "C 1.05 -3.61 -2.05", "C -1.31 -3.62 0.31", "C -1.37 3.10 -2.08", "C -1.38 -1.47 2.49", "Si 2.21 2.00 1.38"]}, "Bader_charges_and_volumes_in_r²SCAN": "Sb +1.76 e and 14.1 Å³; Si +2.62 e and 5.5 Å³", "elastic_dipole_eV": {"r²SCAN": [26.0, 8.3, 10.2, 7.5, 0.4, 1.5], "HSE06": [26.1, 8.4, 13.5, 7.3, 0.1, 1.6], "PBEsol": [24.5, 5.7, 5.9, 8.7, 0.3, 1.6]}, "relaxation_volume_Å3": {"r²SCAN": 10.5, "HSE06": 11.0, "PBEsol": 8.7}}, "hop": {"largest_moves_between_its_ends": "Si by (0.0, -2.1, 2.2) Å", "barrier_eV": {"r²SCAN": 4.57, "HSE06": 5.07, "PBEsol": 5.27}, "migration_dipole_eV": {"r²SCAN": [27.2, 9.5, 11.5, 7.5, 0.4, 1.5], "HSE06": [28.2, 10.6, 15.7, 7.3, 0.1, 1.6], "PBEsol": [26.9, 8.2, 8.3, 8.7, 0.3, 1.6]}, "migration_volume_Å3": {"r²SCAN": 11.4, "HSE06": 12.5, "PBEsol": 10.5}, "slopes_of_the_barrier": {"meV_per_%_of_biaxial_strain": {"(0 0 1)": {"r²SCAN": -293, "HSE06": -282, "PBEsol": -293}, "(0 1 0)": {"r²SCAN": -325, "HSE06": -367, "PBEsol": -295}, "(1 0 0)": {"r²SCAN": -34, "HSE06": -72, "PBEsol": 25}}, "meV_per_%_of_strain_under_uniaxial_stress": {"[1 1 0]": {"r²SCAN": -169, "HSE06": -165, "PBEsol": -170}, "[1 -1 0]": {"r²SCAN": -142, "HSE06": -134, "PBEsol": -140}, "[1 0 -1]": {"r²SCAN": -169, "HSE06": -193, "PBEsol": -153}, "[0 1 1]": {"r²SCAN": -88, "HSE06": -107, "PBEsol": -69}, "[0 1 -1]": {"r²SCAN": 52, "HSE06": 31, "PBEsol": 95}, "[1 0 1]": {"r²SCAN": -176, "HSE06": -195, "PBEsol": -160}}}, "classical_rates_with_an_assumed_prefactor_of_1e13_per_s": {"at_400_°C": {"log10_of_hops_per_s": {"r²SCAN": -21.2, "HSE06": -24.9, "PBEsol": -26.5}, "factor_at_1_GPa_of_pressure": {"r²SCAN": 0.29, "HSE06": 0.26, "PBEsol": 0.32}, "range_of_the_methods_in_decades": 5.3}, "at_1000_°C": {"log10_of_hops_per_s": {"r²SCAN": -5.1, "HSE06": -7.1, "PBEsol": -7.9}, "factor_at_1_GPa_of_pressure": {"r²SCAN": 0.52, "HSE06": 0.49, "PBEsol": 0.55}, "range_of_the_methods_in_decades": 2.8}}}, "agreement_of_the_methods": "Each of the defect's volumes and slopes has 3 methods. Of the 12 that aren't close to zero, they differ on the sign of 1 (the biaxial slope for the barrier on (1 0 0)), and their range is a median 20% of the largest size.", "series_in_r²SCAN": {"hydrostatic_pressure": {"volume_change_%": [-1.5, 0.0, 1.5], "pressure_GPa": [3.5, 0.0, -3.29], "lowest_form": {"change_in_formation_energy_meV": [-23, 0, 14], "mean_distance_from_Sb_to_its_3_nearest_C_Å": [2.208, 2.22, 2.232]}, "saddle": {"change_in_formation_energy_meV": [224, 0, -223], "mean_distance_from_Sb_to_its_4_nearest_C_Å": [2.058, 2.067, 2.077], "mean_distance_from_an_empty_site_of_Si_to_its_neighbours_less_any_that_has_left_its_site_Å": [1.973, 1.986, 2.002]}, "barrier_eV": [4.817, 4.57, 4.333]}, "biaxial_strain_on_(0 0 1)_unless_another_is_named": {"strain_%": [-2.0, -1.0, 0.0, 1.0, 2.0], "stress_GPa": [-9.86, -4.76, 0.0, 4.44, 8.59], "volume_change_per_unit_strain": 1.35, "lowest_form": {"plane": ["(0 0 1)", "(0 0 1)", null, "(1 0 0)", "(1 0 0)"], "change_in_formation_energy_meV": [-127, -49, 0, -31, -76], "mean_distance_from_Sb_to_its_3_nearest_C_Å": [2.194, 2.207, 2.22, 2.228, 2.236]}, "saddle": {"plane": ["(1 0 0)", "(1 0 0)", null, "(0 1 0)", "(0 1 0)"], "change_in_formation_energy_meV": [27, 20, 0, -319, -669], "mean_distance_from_Sb_to_its_4_nearest_C_Å": [2.051, 2.058, 2.067, 2.076, 2.085], "mean_distance_from_an_empty_site_of_Si_to_its_neighbours_less_any_that_has_left_its_site_Å": [1.962, 1.979, 1.986, 1.998, 2.014]}, "barrier_eV": [4.724, 4.64, 4.57, 4.282, 3.977]}, "uniaxial_stress_along_[1 1 0]_unless_another_is_named": {"strain_%": [-1.0, 0.0, 1.0], "stress_GPa": [-5.02, 0.0, 4.75], "volume_change_per_unit_strain": 0.72, "lowest_form": {"direction": ["[1 1 0]", null, "[1 -1 0]"], "change_in_formation_energy_meV": [-154, 0, -116], "mean_distance_from_Sb_to_its_3_nearest_C_Å": [2.213, 2.22, 2.227]}, "saddle": {"direction": ["[0 1 -1]", null, "[1 0 1]"], "change_in_formation_energy_meV": [-69, 0, -175], "mean_distance_from_Sb_to_its_4_nearest_C_Å": [2.063, 2.067, 2.072], "mean_distance_from_an_empty_site_of_Si_to_its_neighbours_less_any_that_has_left_its_site_Å": [1.98, 1.986, 1.991]}, "barrier_eV": [4.655, 4.57, 4.51]}}, "run_times": ["r²SCAN relaxation and search for lower states of the perfect supercell, in the DFT code (256 atoms): 128 s on 8 vCPUs (AMD EPYC).", "r²SCAN relaxation and search for lower states, in the DFT code (255 atoms): 863 s on 8 vCPUs (AMD EPYC 9755).", "r²SCAN relaxations and searches for lower states under strain of the perfect supercell, in the DFT code, 8 runs (256 atoms): 185 to 572 s each on 8 vCPUs (AMD EPYC).", "r²SCAN relaxations and searches for lower states under strain, in the DFT code (255 atoms): 1,966 s on 8 vCPUs (AMD EPYC 9755).", "r²SCAN saddle search and search for lower states, in the DFT code (255 atoms): 2,722 s on 8 vCPUs (AMD EPYC 9755).", "r²SCAN saddle searches and searches for lower states under strain, in the DFT code (255 atoms): 16,444 s on 8 vCPUs (AMD EPYC 9755).", "HSE06 relaxation and search for lower states of the perfect supercell, in the DFT code (256 atoms): 32 s on one H200.", "HSE06 relaxation and search for lower states, in the DFT code (255 atoms): 26 s on one H100.", "HSE06 saddle search and search for lower states, in the DFT code (255 atoms): 49 s on one H100.", "PBEsol relaxation and search for lower states of the perfect supercell, in the DFT code (256 atoms): 73 s on 8 vCPUs (AMD EPYC).", "PBEsol relaxation and search for lower states, in the DFT code (255 atoms): 171 s on 8 vCPUs (AMD EPYC 9755).", "PBEsol saddle search and search for lower states, in the DFT code (255 atoms): 918 s on 8 vCPUs (AMD EPYC 9755)."]}